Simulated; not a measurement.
{"formula": "Pa2TeCl8", "space_group": "C2/m", "property": "refractive index and optical absorption", "method": {"name": "r²SCAN with spin–orbit coupling, by independent particles, with the shift that would give HSE06's gap without the coupling, and without excitons, local fields or phonons", "program": "dft", "known_error": "In our tests it missed 15 measured gaps of compounds of Tl, Pb or Bi by 0.4 eV on average, mostly too low, and eight refractive indices were 4% too high."}, "notes": ["Each transition is smeared by 0.1 eV, which limits how well an onset is placed.", "The remaining notes are on the crystal's structure and ground state.", "Few compounds of Pa have been made, so a missing competing phase is likelier than usual.", "Where empty 5f levels set the gap, that in r²SCAN+rVV10 can be far narrower than a hybrid functional's, and we haven't tested it against measurement.", "With spin–orbit coupling a gap in r²SCAN+rVV10 is usually too narrow, so it needn't be nearer the real one than the gap without."], "caution": "The crystal's structure or ground state is in some doubt; see the notes after the results.", "structure": {"cell": {"a": 7.451, "b": 11.236, "c": 9.18, "beta": 98.57}, "sites": [["Pa", "4i", 0.1386, 0, 0.7189], ["Te", "2a", 0, 0, 0], ["Cl", "4i", 0.2054, 0, 0.4355], ["Cl", "4i", 0.4689, 0, 0.811], ["Cl", "8j", 0.1321, 0.2215, 0.7016]], "relaxed_in": "r²SCAN+rVV10", "starting_structure": "a calculated one from the Alexandria database"}, "values": {"refractive_index_at_long_wavelengths": 2.06, "electronic_permittivity": 4.29, "refractive_index_at_589_nm": 2.32, "refractive_index_at_589_nm_by_polarisation": {"at 21° from a": 2.04, "along b": 2.04, "at 13° from c": 2.88}, "birefringence_at_long_wavelengths": 0.487, "birefringence_at_589_nm": 0.834, "abbe_number": null, "onset_of_direct_absorption_at_1_per_μm_eV": 1.69, "onset_above_band_gap_eV": 0.01, "onset_of_direct_absorption_at_10_per_μm_eV": 2.23, "direct_absorption_at_589_nm_per_μm": 4.3, "efficiency_of_an_ideal_solar_cell_0.5_μm_thick_by_direct_absorption_percent": 28.8}, "ground_state": {"method": "r²SCAN+rVV10", "program": "dft", "energy_above_hull_meV_per_atom": 162, "magnetic_order": "none"}, "notes_on_the_results": {"notes": ["Every transition is moved up by 0.71 eV, which without the coupling would make the least direct gap 2.06 eV, as in HSE06. The coupling narrows r²SCAN's least direct gap by 0.38 eV, to 0.98 eV, which the shift makes 1.69 eV. It narrows r²SCAN's band gap by 0.35 eV, and the same change turns the 2.03 eV in HSE06 into 1.68 eV.", "Some polarisation reaches 1 per μm at 1.69 eV, and at 2.18 eV all of them do, a spread of 0.49 eV. The first polarisation lies at 20° from c and the last along b, 90° apart.", "Up to 9 eV, the mean ε₂, smoothed by 0.1 eV, has peaks of 1.8 at 1.8 eV, 2.9 at 2.5 eV, 3.7 at 4.7 eV and 5.9 at 7.9 eV.", "Light of 589 nm lies above the direct gap, so the index there is the real part of a complex one, which we haven't tested and which can change fast with the wavelength. The mean index doesn't rise from 656 nm to 486, where it is 2.17 and 2.12, so it has no Abbe number.", "The mean indices, the absorption, its onsets and the efficiency are from n and k averaged over the three principal polarisations, whose permittivities are the eigenvalues of the complex tensor. The electronic permittivity is the mean of those eigenvalues in the static limit, and so needn't be the mean index squared. At 589 nm the three polarisations have indices of 2.04, 2.04 and 2.88, and coefficients 4πk/λ of 2.1, 0.35 and 10 per μm. The onsets that are given for single polarisations are for linear ones, which needn't be these. Where the polarisations differ much, a real film or powder can be far from their mean, depending on its grains' size and orientation.", "Sunlight (AM1.5G) offers 23.2 mA/cm² above the band gap of 1.68 eV, of which a film 500 nm thick on a mirror, with no reflection at its front, absorbs 22.7. With only the radiative loss of a perfect absorber with that gap, a film's efficiency would be 28.8%.", "Without the coupling, by the same functional and shift, absorption would reach 1 per μm at 2.06 eV, which is 0.03 eV above its band gap of 2.03 eV; the spread between polarisations would be 0.24 eV; at 589 nm the absorption would be 4.5 per μm and the index 2.79; a film's efficiency would be 20.9%.", "Local fields would lower the index and the absorption most for light polarised perpendicular to its chains. r²SCAN misplaces the f levels of Pa, so the transitions from or to them are unreliable.", "The remaining notes are on the crystal's structure and ground state.", "The crystal's relaxation moved far from the starting structure."]}, "run_times": {"this_property": ["r²SCAN single point, 2 runs (11 atoms): 10 s (24 k-points) and 19 s (100 k-points) on 4 vCPUs (Intel Xeon).", "r²SCAN single point with band energies (11 atoms, 24 k-points, bands at 63 k-points): 10 s on 16 vCPUs (Intel Xeon).", "r²SCAN single point with band energies, 2 runs (11 atoms, 24 k-points): 19 s (bands at 17 k-points) and 21 s (bands at 36 k-points) on 4 vCPUs (Intel Xeon).", "HSE06 single point with band energies (11 atoms, 45 k-points, bands at 6 k-points): 20 min on 16 vCPUs (Intel Xeon).", "r²SCAN+SOC single point with band energies (11 atoms, 24 k-points, with a search for the band edges over many further k-points): 19 s on 16 vCPUs (Intel Xeon).", "r²SCAN+SOC single point with independent-particle optics (11 atoms, 96 k-points, 768-point k-mesh for the optics, 180 empty bands): 2.9 h on 16 vCPUs (Intel Xeon).", "r²SCAN single point with independent-particle optics (11 atoms, 96 k-points, 768-point k-mesh for the optics, 139 bands): 95 s on 16 vCPUs (Intel Xeon).", "r²SCAN single point with independent-particle optics (11 atoms, 45 k-points, 139 bands, k·p interpolation between the k-points): 96 s on 4 vCPUs (Intel Xeon).", "Together these used 53 vCPU-hours."]}}